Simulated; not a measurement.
{"formula": "Cs2LiMnO4", "space_group": "Cmc2_1", "property": "lattice thermal conductivity", "of": {"temperature_K": 300}, "method": {"name": "the phonons' Boltzmann equation with three-phonon, four-phonon and isotope scattering but none by spins, and wave-like tunnelling between branches, on forces from r²SCAN+U", "program": "The DFT code, phono3py 4.13 and FourPhonon 1.3, with our own scripts for the force constants", "known_error": "In our test of r²SCAN near 300 K on 7 crystals with such strongly damped phonons, it was typically a factor of 1.4 from the measured value, and mostly too low. None of those was a metal or a magnet, or held hydrogen."}, "notes": ["The crystal is taken as perfectly ordered, and any mixing of its elements on one kind of site, as in a solid solution, would usually lower the conductivity, and greatly if their masses differ widely.", "The conductivity is a mean over directions, for the perfect lattice as it is at 0 K, whether or not that survives to this temperature.", "The force constants were fitted to the forces in 86 randomly displaced supercells, with Born charges found by perturbation theory with PBEsol+U, on the crystal as relaxed in that, with a U of 3.9 eV on Mn.", "The forces are those of the antiferromagnetic state that was calculated, at 0 K. Heat that the spins carry is left out, and so is their scattering of phonons. That scattering would lower the lattice's part, above all where the spins are disordered. In our test at 300 K, MnF₂, MnO and MnTe, and NiO and Fe₂O₃ with a U, came out at 0.7 to 1.4 times their measured conductivities, but Cr₂O₃ at 3.4 times.", "The strongest bonds set the cubic forces' share, which says little of a loosely held atom.", "The carriers' medians are weighted by the heat that each mode carries, and that of the free path needn't be the product of the other two. These medians follow whichever modes still carry the heat, so more scattering can raise them.", "The carriers' speed along a direction is only its part that way, and the figures that name no direction are of the mean.", "Branches are counted from the lowest at each wavevector.", "The phonons' mesh has 450 wavevectors, and a listed mode's share of the heat is that of all its equivalent wavevectors together. The modes nearest Γ also stand for the longer waves that the mesh misses, so their shares, and those of the lowest frequencies, depend on the mesh. The four-phonon rates are sampled at random, so the lifetime and share of a mode that is scattered mostly that way can be far off.", "Tunnelling between branches is in the conductivity, and is left out of the shares of the heat and of the medians.", "An element's sites are numbered in the order in which the structure lists them.", "The heat capacity and the diffusivity too are the vibrations' alone.", "Wavevectors q are in the reciprocal axes of the conventional cell. After ≡ comes the shortest equivalent one.", "The remaining notes are on the crystal's structure and ground state.", "In our tests on oxides, the gap in r²SCAN with a U missed measured ones by 0.5 eV on average, and was about as often too wide as too narrow.", "r²SCAN+U can choose the wrong magnetic order, or give one to a crystal that really has none."], "caution": "Some of these results are doubtful; see the notes after them.", "values": {"conductivity_W_per_m_K": 1.1, "conductivity_by_axis_W_per_m_K": {"a": 1.4, "b": 0.71, "c": 1.0}, "isotopically_pure_conductivity_W_per_m_K": 1.1, "conductivity_in_100_nm_grains_W_per_m_K": 0.91, "conductivity_by_axis_within_one_100_nm_grain_W_per_m_K": {"a": 1.2, "b": 0.59, "c": 0.89}, "frequency_below_which_heat_is_carried_in_100_nm_grains_cm-1": {"50%": 37, "90%": 178}, "percent_of_heat_by_the_lowest_three_branches_in_100_nm_grains": 63, "lattice_thermal_diffusivity_mm2_per_s": 0.59, "isochoric_heat_capacity_MJ_per_m3_K": 1.79, "heat_carriers": {"median_free_path_nm": 11, "median_speed_km_per_s": 1.6, "median_lifetime_ps": 6.0, "percent_of_heat_capacity_that_carries_half_the_heat": 1.2}, "heat_carriers_along_the_best_direction": {"median_speed_km_per_s": 1.5, "median_lifetime_ps": 5.9, "percent_of_heat_capacity_that_carries_half_the_heat": 0.91}, "heat_carriers_along_the_worst_direction": {"median_speed_km_per_s": 1.2, "median_lifetime_ps": 8.2, "percent_of_heat_capacity_that_carries_half_the_heat": 0.33}, "frequency_below_which_heat_is_carried_cm-1": {"50%": 33, "90%": 152}, "percent_of_heat_by_frequency_cm-1": {"0 to 50": 70, "50 to 100": 13, "100 to 150": 6, "150 to 200": 3, "200 to 250": 0, "250 to 300": 0, "300 to 350": 4, "over 350": 3}, "percent_of_heat_by_branch": {"1": 25, "2": 22, "3": 22, "4": 3, "5": 2, "6": 1, "7 to 48": 26}, "modes_that_carry_the_most_heat": [{"branch": 3, "at": "q = (1/9, 1/5, 0)", "equivalent_wavevectors": 4, "frequency_cm-1": 29, "speed_km_per_s": 3.5, "lifetime_ps": 15, "percent_of_heat": 3.6}, {"branch": 3, "at": "q = (1/9, 0, 0)", "equivalent_wavevectors": 2, "frequency_cm-1": 26, "speed_km_per_s": 3.8, "lifetime_ps": 20, "percent_of_heat": 3.5}, {"branch": 3, "at": "q = (0, 1/5, 0)", "equivalent_wavevectors": 2, "frequency_cm-1": 18, "speed_km_per_s": 3.2, "lifetime_ps": 26, "percent_of_heat": 2.6}, {"branch": 3, "at": "q = (1/9, 1/5, 1/5)", "equivalent_wavevectors": 8, "frequency_cm-1": 37, "speed_km_per_s": 2.8, "lifetime_ps": 7.3, "percent_of_heat": 2.3}, {"branch": 3, "at": "q = (0, 1/5, 1/5)", "equivalent_wavevectors": 4, "frequency_cm-1": 32, "speed_km_per_s": 3.1, "lifetime_ps": 8.9, "percent_of_heat": 2.1}, {"branch": 2, "at": "q = (1/9, 0, 0)", "equivalent_wavevectors": 2, "frequency_cm-1": 10, "speed_km_per_s": 1.7, "lifetime_ps": 56, "percent_of_heat": 1.9}, {"branch": 2, "at": "q = (1/9, 1/5, 0)", "equivalent_wavevectors": 4, "frequency_cm-1": 18, "speed_km_per_s": 2.2, "lifetime_ps": 18, "percent_of_heat": 1.8}, {"branch": 3, "at": "q = (1/9, 0, 1/5)", "equivalent_wavevectors": 4, "frequency_cm-1": 35, "speed_km_per_s": 3.0, "lifetime_ps": 8.1, "percent_of_heat": 1.8}], "heat_capacity_weighted_anharmonic_linewidth_percent_of_frequency": 4.2, "cubic_forces_at_classical_thermal_displacements_percent_of_harmonic": 20, "four_phonon_percent_of_heat_carrying_phonons_scattering": 16, "tunnelling_percent_of_conductivity": 16}, "structure": {"cell": {"a": 5.985, "b": 12.121, "c": 8.179}, "sites": [["Cs", "4a", 0, 0.0707, 0], ["Cs", "4a", 0, 0.3934, 0.1406], ["Li", "4a", 0, 0.2079, 0.4192], ["Mn", "4a", 0, 0.3017, 0.7005], ["O", "4a", 0, 0.1647, 0.6525], ["O", "4a", 0, 0.3611, 0.5121], ["O", "8b", 0.2339, 0.3366, 0.8036]], "relaxed_in": "r²SCAN+U (U = 1.7 eV on Mn)", "starting_structure": "a calculated one from the Materials Project"}, "ground_state": {"method": "r²SCAN+U", "program": "dft", "energy_above_hull_meV_per_atom": 0, "magnetic_order": "antiferromagnetic", "kind_of_order_is_decided_in_this_method": false}, "notes_on_the_results": {"notes": ["The conductivity would be 19% higher without four-phonon scattering, and 1% lower in the relaxation-time approximation.", "Our own correction for the longest sound waves, which phono3py's mesh samples poorly, gives 11% of the conductivity.", "The grains' walls are taken to scatter every phonon. The conductivity in grains includes 0.17 W/(m K) of tunnelling, which was calculated again with the walls' scattering added to the modes' widths. The values by axis within one grain include tunnelling.", "Tunnelling isn't calculated again for the mean values without four-phonon scattering and with one isotope of each element, but is held at 0.17 W/(m K).", "By the fitted force constants, the lowest optical mode at Γ is 45 cm⁻¹, with 88% of its kinetic energy on Cs (46% on Cs1 and 42% on Cs2); and the lowest mode of the waves that double the cell, at the zone-boundary point q = (1, 0, 0) ≡ (0, 1, 0), is 19 cm⁻¹, moving the atoms mostly along c, with 70% of its kinetic energy on Cs (37% on Cs2 and 32% on Cs1), 15% on O and 13% on Mn. Under 40 cm⁻¹ the fit can be off by tens of cm⁻¹, and can hide a weak instability. A mode can be low because its atoms are heavy, so these shares needn't show which atom is held most loosely.", "At 300 K its phonons are strongly damped. Heat then also shifts their frequencies, which is left out, and can change the value by a third or more.", "A separate calculation of its harmonic spectrum, by frozen waves, found no imaginary mode at its own wavevectors.", "The remaining notes are on the crystal's structure and ground state.", "The magnetic order is undecided, since the lowest states are too close to rank with confidence.", "The gap depends on the order: in r²SCAN+U and on the same k-points, another state, with a net moment of 2.0 μB per formula unit, has a gap that is 0.06 eV narrower."]}, "run_times": {"this_property": ["Drawing of randomly displaced supercells: 1 s on 4 vCPUs (AMD EPYC).", "r²SCAN+U single point, 5 runs (80 atoms, 4 k-points, spin-polarised): 3 to 4 s each on one H100 GPU, summing to 18 s.", "r²SCAN+U single point, 43 runs (spin-polarised): from 10 s (48 atoms, 4 k-points) to 49 s (80 atoms, 4 k-points) on 16 vCPUs, summing to 16 min.", "r²SCAN+U single point, 42 runs (spin-polarised): from 27 s (48 atoms, 4 k-points) to 5.3 min (80 atoms, 4 k-points) on 4 vCPUs, summing to 54 min.", "PBEsol+U single point, 5 runs (16 atoms, spin-polarised): from 11 s (24 k-points, light settings) to 1.7 min (160 k-points) on 4 vCPUs, summing to 2.5 min.", "PBEsol+U search for the lowest filling of the orbitals, 2 runs (16 atoms, 12 k-points, spin-polarised, light settings): 10 s each on 4 vCPUs (Intel Xeon 6975P-C).", "PBEsol+U relaxation (16 atoms, 45 k-points, spin-polarised, 5 steps): 31 s on 4 vCPUs (AMD EPYC 9R45).", "PBEsol+U single point with band energies, 2 runs (16 atoms, 160 k-points, spin-polarised): 82 s (bands at 15 k-points) and 1.8 min (bands at 62 k-points) on 4 vCPUs (Intel Xeon).", "PBEsol+U DFPT permittivity and Born charges with their ground state (16 atoms, 72 k-points, 288-point k-mesh for the field's response in a reduced basis, 480-point k-mesh for the sum of the electric susceptibility, spin-polarised): 4.3 min on 16 vCPUs (AMD EPYC).", "phono3py and FourPhonon, phonon Boltzmann transport with three-phonon scattering and randomly sampled four-phonon processes, after a fit of force constants to given forces (16 atoms, 450 three-phonon q-points): 2.9 min on 16 vCPUs (AMD EPYC).", "Together these used 10 vCPU-hours and 18 s of an H100."]}}